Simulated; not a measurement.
{"formula": "Sr2ZnGe2OS6", "space_group": "P-42_1m", "property": "vacancy", "of": {"defect": "O vacancy", "charge": 0}, "method": {"name": "r²SCAN supercell, relaxed in a fixed cell", "program": "dft", "known_error": "In 25 pure metals the vacancy's energy was 0.3 eV from the measured one on average and up to 1.1 eV off, and O's in twelve oxides 0.8 eV and up to 1.9; no alloy or metallic compound was checked, and of magnetic compounds only two oxides, whose O vacancies were 0.3 and 0.9 eV too high."}, "notes": ["It is in a supercell of 72 atoms that repeats every 11.3 Å.", "In the compound the chemical potential of O is at most its element's, and wherever it is lower, the vacancy costs less by as much.", "Only the neutral defect was calculated, though in a crystal with a gap a charged one may cost less.", "The remaining notes are on the crystal's structure and ground state.", "The gap in r²SCAN is typically 20 to 30% too narrow, by our tests."], "structure": {"cell": {"a": 9.443, "c": 6.205}, "sites": [["Sr", "4e", 0.1584, 0.6584, 0.4998], ["Zn", "2a", 0, 0, 0], ["Ge", "4e", 0.3735, 0.8735, 0.0768], ["O", "2c", 0, 0.5, 0.8047], ["S", "4e", 0.3658, 0.8658, 0.7306], ["S", "8f", 0.0625, 0.1759, 0.7568]], "relaxed_in": "r²SCAN", "starting_structure": "a measured one from the Crystallography Open Database"}, "values": {"formation_energy_with_its_atom_put_in_its_element_eV": 3.68, "the_same_with_no_atom_moved_eV": 4.36, "element_as": "O₂ molecules", "change_of_net_moment_muB": 0.0}, "ground_state": {"method": "r²SCAN", "program": "dft", "energy_above_hull_meV_per_atom": 0, "magnetic_order": "none"}, "notes_on_the_results": {"notes": ["Relaxing moves the nearest atoms: 2 Ge by 0.26 Å inwards on average. The only distance that shortens by 0.4 Å or more, to under 3.6 Å, is Ge–Ge, from 3.38 to 2.65 Å.", "The crystal's gap in r²SCAN is 2.87 eV, and the vacancy leaves no level deep in it, and no free electrons or holes. Its filled levels lie in the valence band or near it, so any electrons that it frees lie that low, which doesn't rule out a deep donor.", "A learned potential (PET-OMat) gave DFT its first guess, and found no other low minimum by pushing the atoms around this vacancy. From the undistorted crystal, DFT reached the same energy."]}, "run_times": {"this_property": ["The learned potential PET-OMat, relaxations of a supercell with a vacancy (71 atoms, 1 defect position): 41 s on 16 vCPUs (AMD EPYC).", "r²SCAN relaxation in a fixed cell, 3 runs (4 k-points): from 20 s (72 atoms, 5 steps) to 25 s (71 atoms, 7 steps) on 16 vCPUs (AMD EPYC), summing to 70 s.", "r²SCAN single point, 6 runs (71 atoms): from 18 s (4 k-points) to 29 s (12 k-points) on 16 vCPUs (AMD EPYC), summing to 2.3 min.", "r²SCAN single point, 2 runs (24 atoms): 22 s (12 k-points) and 34 s (36 k-points) on 4 vCPUs (AMD EPYC).", "Together these used 70 vCPU-minutes.", "Its runs, timed or not, include those on the perfect crystal, but not any shared ones behind its element's energy."]}}